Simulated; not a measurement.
{"formula": "RbAg(HF2)2", "space_group": "I222", "property": "orbital make-up of the electronic states", "method": {"name": "r²SCAN, with Löwdin's projections of the states", "program": "our DFT code", "known_error": "In our tests on 61 crystals, our DFT code and VASP agreed within 0.05 eV on a centre and 1 point on a share nine times in ten, but another choice of orbitals often changes a share by 10 to 60% of itself, and typically moves a centre by 0.1 eV, or by 0.3 for an early metal's d and 0.7 for a metal's p."}, "notes": ["Our DFT code projects the states on free atoms' orbitals, made orthogonal by Löwdin's method, and our own script averages over energy, so counts and shares are approximate.", "A shell's centre is the mean energy of the middle 80% of its filled states, over all its element's atoms, and its marks are the means around their 10% and 90% points. Its count includes its share of the bonds, so a formally empty shell has one too.", "What a shell has below the lowest energy that is counted, as in the 2s bands of N, O and F, is left out, so its count can be short.", "Energies are from the valence-band top, and states are counted down to −12 eV, or −17 for Rb 4p. A shell may have gaps between its marks, so its centre is a mean and needn't be a level. Weight in a distant band can pull a mark far out, and the centre too.", "The shares of the highest filled and the lowest empty state are means over any states that are degenerate with them. Those within 0.3 eV can differ, since a flatter band nearby can outweigh that state.", "These states are calculated without spin–orbit coupling, which would split Rb 4p.", "The remaining notes are on the crystal's structure and ground state.", "r²SCAN puts Cu's and Ag's filled d levels too high, so such a compound's gap is typically 1 to 2 eV too narrow, and can close."], "caution": "Some of these results are doubtful; see the notes after them.", "values": {"filled_shells": {"Rb 4p": {"electrons_per_atom": 6.0, "centre_eV": -8.51, "lower_mark_eV": -8.6, "upper_mark_eV": -7.9}, "Ag 4d": {"electrons_per_atom": 10.0, "centre_eV": -0.9, "lower_mark_eV": -2.5, "upper_mark_eV": -0.2}, "H 1s": {"electrons_per_atom": 0.3, "centre_eV": -7.12, "lower_mark_eV": -7.3, "upper_mark_eV": -6.9}, "F 2p": {"electrons_per_atom": 5.7, "centre_eV": -3.53, "lower_mark_eV": -6.5, "upper_mark_eV": -2.5}}, "shares_within_0.3_eV_of_the_valence_band_top_percent": {"Ag 4d": 78, "F 2p": 21, "the rest": 1}, "shares_within_0.3_eV_of_the_conduction_band_bottom_percent": {"F 2p": 4, "H 1s": 2, "Ag 4d": 1, "the rest": 93}, "shares_of_the_highest_filled_state_percent": {"Ag 4d": 77, "F 2p": 23, "the rest": 1}, "shares_of_the_lowest_empty_state_percent": {"F 2p": 2, "H 1s": 2, "Ag 4d": 1, "the rest": 94}}, "structure": {"cell": {"a": 5.273, "b": 6.033, "c": 7.045}, "sites": [["Rb", "2a", 0, 0, 0], ["Ag", "2c", 0, 0, 0.5], ["H", "4j", 0, 0.5, 0.2008], ["F", "8k", 0.1665, 0.38, 0.7977]], "relaxed_in": "r²SCAN", "starting_structure": "a calculated one from the Alexandria database"}, "ground_state": {"method": "r²SCAN", "program": "our DFT code", "energy_above_hull_meV_per_atom": 36, "magnetic_order": "none"}, "notes_on_the_results": {"notes": ["The highest energy at which Rb 4p holds most of the states is −8.34 eV, and the next band begins 1.00 eV above that.", "The rest of the states lies in shells that aren't named, such as most elements' outer s, or in no orbital, as between the atoms. At the conduction-band bottom it is so large that the named shells are a poor description. Most metals' empty p shells aren't projected on, so their neighbours' counts and shares take in part of that weight."]}, "run_times": {"this_property": ["Our DFT code, r²SCAN single point with density of states (8 atoms, 6×6×6 k-mesh, 13×13×13 k-mesh for the density of states): 20 s on 16 vCPUs (Intel Xeon)."]}}